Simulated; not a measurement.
{"formula": "BaPt2Zn5", "space_group": "Immm", "property": "relaxed structure and formation energy", "method": {"name": "r²SCAN", "program": "our DFT code", "known_error": "On alloys and other crystals with few anions or none in our tests, it missed measured formation enthalpies by 0.05 eV per atom and volumes by 1.5% on average. Its competing phases and elements may have used any of our builds. Put on one zero, their energies agreed within 0.13 meV per atom in nine of ten, but about one magnetic run in fifty ended in another state."}, "notes": ["A learned potential took the relaxation's first steps, and DFT finished it. No distortion of lower symmetry was looked for, except any that an order of spins or orbitals brings, so the crystal may be unstable against one.", "The values with spin–orbit coupling rest on a further run, with no atom moved. All the others leave it out. In our tests on six compounds, our DFT code and VASP differed by 0.01 eV per atom on average in the coupling's effect on the formation energy.", "The hull is built from a list of measured and predicted phases of these elements, in the same method. Most of those were relaxed by a learned potential and then loosely by DFT, which in a few left the potential's cell as it was.", "In our tests the cohesive energies of 22 transition metals missed by 0.4 eV per atom on average, and a compound carries its elements' errors in proportion.", "The states at the Fermi level are averaged over about 0.1 eV.", "A label such as Zn1 counts that element's sites, in the structure's order.", "The formation energy is relative to bcc Ba, fcc Pt and hcp Zn.", "Our list of phases has no other structure of this formula, so none was compared."], "structure": {"cell": {"a": 4.334, "b": 7.407, "c": 10.425}, "sites": [["Ba", "2a", 0, 0, 0], ["Pt", "4j", 0.5, 0, 0.2671], ["Zn", "2d", 0.5, 0, 0.5], ["Zn", "8l", 0, 0.178, 0.3123]], "relaxed_in": "r²SCAN", "before_relaxation": {"source": "a calculated one from the Alexandria database", "space_group": "Immm", "cell": {"a": 4.301, "b": 7.501, "c": 10.368}, "sites": [["Ba", "2a", 0, 0, 0], ["Pt", "4j", 0.5, 0, 0.2618], ["Zn", "2d", 0.5, 0, 0.5], ["Zn", "8l", 0, 0.1809, 0.3273]]}}, "values": {"formation_energy_eV_per_atom": -0.492, "energy_above_hull_meV_per_atom": 51, "cohesive_energy_eV_per_atom": 3.09, "band_gap_eV": 0.0, "states_at_fermi_level_per_eV_per_atom": 0.45, "unenhanced_sommerfeld_coefficient_mJ_per_K2_per_mol_of_atoms": 1.07, "density_g_per_cm3": 8.48, "volume_Å3_per_atom": 20.92, "magnetic_order": "none", "formation_energy_with_spin_orbit_eV_per_atom": -0.481, "band_gap_with_spin_orbit_eV": 0.0, "states_at_fermi_level_with_spin_orbit_per_eV_per_atom": 0.44, "dimensions_of_bonding": 3, "is_polar": false, "nearest_neighbours_Å": {"Pt–Zn": 2.43, "Ba–Zn": 3.51}, "neighbours": {"Ba": "14 Zn (4 at 3.51, 2 at 3.70 and 8 at 3.77 Å), 4 Pt at 3.53 Å and 2 Ba at 4.33 Å", "Pt": "7 Zn (1 at 2.43, 2 at 2.52 and 4 at 2.58 Å) and 2 Ba at 3.53 Å", "Zn1": "2 Pt at 2.43 Å (180° apart), 8 Zn at 3.20 Å and 2 Ba at 3.70 Å", "Zn2": "3 Pt (1 at 2.52 and 2 at 2.58 Å), 5 Zn (1 at 2.64, 2 at 2.74 and 2 at 3.20 Å) and 3 Ba (1 at 3.51 and 2 at 3.77 Å)"}, "lowest_mixture_of_other_formulas": [{"formula": "BaPt2Zn3", "space_group": "Cmcm", "share_of_atoms": 0.5, "formation_energy_eV_per_atom": -0.664, "structure_is_from": "Alexandria"}, {"formula": "BaPt2Zn9", "space_group": "I4_1/amd", "share_of_atoms": 0.5, "formation_energy_eV_per_atom": -0.422, "structure_is_from": "Alexandria"}], "energy_above_that_mixture_meV_per_atom": 51}, "notes_on_the_results": {"notes": ["No lower state came from starting with parallel spins."]}, "run_times": {"relaxation_and_ground_state": ["The learned potential PET-MAD, first guess at the structure, which DFT may not use (8 atoms): 14 s on 4 vCPUs (AMD EPYC).", "Our DFT code, r²SCAN single point, 5 runs (8 atoms): from 10 s (192 k-points, light settings) to 24 s (192 k-points, spin-polarised, light settings) on 4 vCPUs, summing to 86 s.", "Our DFT code, r²SCAN relaxation, 2 runs (8 atoms): 15 s (540 k-points, 5 steps) and 16 s (288 k-points, 9 steps) on 16 vCPUs (AMD EPYC).", "Our DFT code, r²SCAN single point with band energies (8 atoms, 288 k-points, bands at 228 k-points): 14 s on 16 vCPUs (AMD EPYC).", "Our DFT code, r²SCAN single point with density of states (8 atoms, 135 k-points, 1,080-point k-mesh for the density of states): 12 s on 16 vCPUs (AMD EPYC).", "Our DFT code, r²SCAN+SOC single point with density of states (8 atoms, 135 k-points, 1,080-point k-mesh for the density of states): 30 s on 16 vCPUs (AMD EPYC).", "Together these used 30 vCPU-minutes."]}}